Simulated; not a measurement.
{"formula": "GdAg3Br6", "space_group": "C2", "property": "effective masses", "method": {"name": "r²SCAN+rVV10 without spin–orbit coupling or phonons, as the bare bands' conductivity masses, averaged over each edge's carriers at 300 K", "program": "The DFT code and BoltzTraP2 26.3.1"}, "notes": ["A carrier's mass is the harmonic mean over directions.", "The distance to the next band is the least at one k-point, among the states within 0.1 eV of the edge.", "A density-of-states mass is that of one band with both spins which would hold as many carriers.", "Spin–orbit coupling on its heavy atoms can change the masses markedly.", "The moments are held in their order, which a real crystal may have lost at 300 K. Another order, even of nearly the same energy, can halve or double a heavy mass.", "Values are capped at 50 mₑ. A heavier mass is only rough, and the interpolation's noise can make it far too light.", "Coordinates of k are in the reciprocal axes of the conventional cell.", "The remaining notes are on the crystal's structure and ground state.", "The gap of a halide in r²SCAN+rVV10 is typically 25 to 35% too narrow, by our tests.", "r²SCAN+rVV10 can choose the wrong magnetic order, or give one to a crystal that really has none."], "caution": "Some of these results are doubtful; see the notes after them.", "structure": {"cell": {"a": 7.015, "b": 12.089, "c": 6.99, "beta": 109.52}, "sites": [["Ag", "2a", 0, 0, 0], ["Ag", "2a", 0, 0.3425, 0], ["Ag", "2b", 0, 0.834, 0.5], ["Gd", "2a", 0, 0.6718, 0], ["Br", "4c", 0.248, 0.8361, 0.2562], ["Br", "4c", 0.248, 0.172, 0.2442], ["Br", "4c", 0.2482, 0.5079, 0.2527]], "relaxed_in": "r²SCAN+rVV10", "starting_structure": "a calculated one, made by putting other elements into a structure from the Materials Project or the Crystallography Open Database and relaxing it with the learned potential PET-OMat"}, "values": {"electron_mass_mₑ": "over 50", "electron_masses_by_direction_mₑ": {"at 13° from [101]": "over 50", "across that direction": "over 50"}, "electron_density_of_states_mass_mₑ": 32, "effective_density_of_conduction_states_at_300_K_per_cm3": 4.6e+21, "conduction_bottom_at": "zone-boundary point k = (0.5, 0.5, −0.5)", "distance_to_the_next_conduction_band_of_its_spin_eV": 0.05, "distance_to_the_conduction_bottom_of_the_other_spin_eV": 0.35, "hole_mass_mₑ": 1.4, "hole_masses_by_direction_mₑ": {"at 4° from [10−1]": 0.59, "at 4° from [101]": 4.3, "along b": 6.6}, "hole_density_of_states_mass_mₑ": 3.0, "effective_density_of_valence_states_at_300_K_per_cm3": 1.3e+20, "valence_top_at": "near k = (0.39, 0, 0.36)", "distance_to_the_next_valence_band_of_its_spin_eV": 0.09, "distance_to_the_valence_top_of_the_other_spin_eV": 0.01}, "ground_state": {"method": "r²SCAN+rVV10", "program": "dft", "energy_above_hull_meV_per_atom": 24, "magnetic_order": "ferromagnetic", "kind_of_order_is_decided_in_this_method": false}, "notes_on_the_results": {"notes": ["Electrons, whose edge lies at the zone-boundary point k = (0.5, 0.5, −0.5): 2200 mₑ at 13° from [101] and 3100 across that direction, with a harmonic mean of 2700. Their density-of-states mass, that of one band with both spins which would hold as many carriers as all their valleys do, is 32.3 mₑ. At the edge's own wavevector, the next band of its spin lies 0.06 eV higher. Among the states within 0.1 eV of the edge, that vertical distance falls to about 0.05 eV. The other spin's edge lies about 0.35 eV higher.", "HSE06 puts the conduction bottom at Γ, so the electrons' masses may differ from these.", "The conduction bottom is probably gadolinium's empty 4f level, as it chiefly was in 161 of the 162 similar crystals with such heavy electrons whose edges we analysed. The electrons' masses then depend strongly on where that level falls, and in one repeat a second code's was nearly three times as heavy.", "The remaining notes are on the crystal's structure and ground state.", "The magnetic order is undecided, since the lowest states are too close to rank with confidence."], "on_the_method": {"known_error": "We have no test on magnets or on bands as narrow as its electrons', whose masses depend strongly on the functional, and whose real carriers often hop as small polarons."}}, "run_times": {"this_property": ["r²SCAN+rVV10 single point with band energies, 6 runs (10 atoms, 160 k-points, spin-polarised): from 14 s (bands at 2 k-points) to 2.3 min (bands at 320 k-points) on 16 vCPUs, summing to 8.3 min.", "BoltzTraP2, band interpolation and Boltzmann transport (10 atoms, 15 bands, 578 irreducible k-points): 7 s on 4 vCPUs (AMD EPYC).", "Together these used 2.2 vCPU-hours."]}}